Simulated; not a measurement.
{"formula": "Ti2RuGe2", "space_group": "P4/mbm", "property": "plasma frequency and Fermi velocity", "method": {"name": "r²SCAN", "program": "The DFT code and BoltzTraP2 26.3.1", "known_error": "In our tests on 28 metals, its plasma frequencies missed the measured ones by 13% in the median and were mostly too high, most of all in the magnets Fe and FeSn, at 1.7 and 2.6 times the measured."}, "notes": ["BoltzTraP2 interpolated the bands from 150 irreducible k-points. The sums over the Fermi surface are at 300 K, without spin–orbit coupling. The plasma frequency is Drude's, unscreened. All electrons are taken to have one mean free path λ, which isn't calculated. Correlations that make electrons heavier are left out."], "structure": {"cell": {"a": 6.327, "c": 3.846}, "sites": [["Ti", "4g", 0.1677, 0.6677, 0], ["Ru", "2b", 0, 0, 0.5], ["Ge", "4h", 0.361, 0.861, 0.5]], "relaxed_in": "r²SCAN", "starting_structure": "a calculated one from the Alexandria database"}, "values": {"plasma_frequency_eV": 2.41, "rms_fermi_velocity_1e5_m_per_s": 2.79, "resistivity_times_mean_free_path_1e-16_ohm_m2": 24.8, "lowest_plasma_frequency_eV": 2.05, "highest_plasma_frequency_eV": 2.99, "resistivity_times_mean_free_path_along_best_axis_1e-16_ohm_m2": 16.7, "resistivity_times_mean_free_path_along_worst_axis_1e-16_ohm_m2": 32.7}, "ground_state": {"method": "r²SCAN", "program": "dft", "energy_above_hull_meV_per_atom": 83, "magnetic_order": "none"}, "notes_on_the_results": {"notes": ["The plasma frequency is 2.05 eV in the ab plane and 2.99 along c, with a root mean square of 2.41. On their own k-mesh, these sums have 0.44 states per eV and atom at the Fermi level.", "The resistivity times λ is 32.7 × 10⁻¹⁶ Ω m² in the ab plane and 16.7 along c, with a harmonic mean of 24.8."]}, "run_times": {"this_property": ["r²SCAN single point with band energies (10 atoms, 300 k-points, bands at 64 k-points): 10 s on 4 vCPUs (AMD EPYC).", "r²SCAN single point with band energies, 2 runs (10 atoms, 300 k-points): 8 s (bands at 150 k-points) and 10 s (bands at 320 k-points) on 16 vCPUs (AMD EPYC).", "BoltzTraP2, band interpolation and Boltzmann transport, 2 runs (10 atoms, 7 bands): 4 s (64 irreducible k-points) and 4 s (150 irreducible k-points) on 4 vCPUs (Intel Xeon).", "Together these used 6.0 vCPU-minutes."]}}